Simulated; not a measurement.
{"formula": "Fe4Ge", "space_group": "I4/m", "property": "magnetic moments under pressure", "method": {"name": "r²SCAN, from cells of slightly less and more volume with the shape and atoms relaxed, at 0 K", "program": "dft", "known_error": "In our tests of r²SCAN on three strongly magnetic metals, the net moment's fall with pressure was within 12% of the measured one in two of them, but three times too small in YFe₂, and in 29 crystals whose d ln m/d ln V was 1 or more, another meta-GGA found no magnetic order in half, and typically differed by a factor of two in the rest."}, "notes": ["The remaining notes are on the crystal's structure and ground state.", "r²SCAN puts the magnetic metals Cr, Fe and Co too low in energy beside many of their compounds, so one that has been made can seem unstable, most of all where that element is among its competing phases.", "r²SCAN can give a metal moments that are too large, or that the real one lacks, and can choose the wrong order."], "values": {"log_moment_slope_with_log_volume": 0.71, "hydrostatic_bulk_modulus_GPa": 153}, "structure": {"cell": {"a": 6.333, "c": 3.029}, "sites": [["Fe", "8h", 0.1934, 0.3941, 0], ["Ge", "2a", 0, 0, 0]], "relaxed_in": "r²SCAN", "starting_structure": "a calculated one from the Alexandria database"}, "ground_state": {"method": "r²SCAN", "program": "dft", "energy_above_hull_meV_per_atom": 36, "magnetic_order": "ferromagnetic"}, "notes_on_the_results": {"notes": ["With 2% less and more volume (steps of 0.02 in ln V), and the shape and atoms relaxed, in the same magnetic order, the pressure changes by +3.23 and −2.88 GPa, which is a bulk modulus of 153 GPa. Each 1% of volume changes a by 0.31% and c by 0.37%.", "The integral of the spin density's size, which is 2.30 μB per atom, changes by −1.41% when squeezed and by +1.43% when stretched, so d ln m/d ln V is 0.71. The net moment changes by −0.135 and +0.141 μB per formula unit.", "The remaining notes are on the crystal's structure and ground state.", "Another structure of this formula, one built by analogy with a form of Pd₄Ge, in space group P-1, lies 31 meV per atom below the crystal."]}, "run_times": {"this_property": ["r²SCAN relaxation in a fixed cell, 7 runs (5 atoms, 1,536 k-points, spin-polarised): from 9 s (1 step) to 16 s (3 steps) on 16 vCPUs (AMD EPYC), summing to 83 s."]}}